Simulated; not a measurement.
{"formula": "BaAl2O4", "space_group": "P6_3", "property": "point defect", "of": {"defect": "K on Ba's site", "site": ["Ba", "6c", 0.0077, 0.5009, 0.0121]}, "method": {"name": "r²SCAN supercell at one k-point, searched from several starting structures in PBEsol, corrected for its size, and set against HSE06's band edges", "program": "VASP 6.6.1, with our DFT code for the band edges and the permittivity, and pydefect 0.10.1 for the correction", "known_error": "Twenty-four acceptors' levels were 0.26 eV from measured ones on average, and mostly too deep; formation energies were 0.5 eV off for Schottky and Frenkel pairs, nearly all in halides, and a like calculation of neutral oxygen vacancies was 0.8 eV off."}, "notes": ["Only the nearest neighbours are listed, so longer bonds may be left out.", "The remaining notes are on the crystal's structure and ground state.", "The gap in r²SCAN is typically 20 to 30% too narrow, by our tests."], "caution": "Some of these results are doubtful; see the notes after them.", "values": {"stable_charges": null, "transition_levels": null, "formation_energy_with_fermi_level_at_valence_band_top_eV": null, "formation_energy_with_fermi_level_in_mid_gap_eV": null}, "structure": {"cell": {"a": 10.458, "c": 8.789}, "sites": [["Ba", "2a", 0, 0, 0], ["Ba", "6c", 0.0077, 0.5009, 0.0121], ["Al", "2b", "1/3", "2/3", 0.2018], ["Al", "2b", "1/3", "2/3", 0.8009], ["Al", "6c", 0.1539, 0.3281, 0.7048], ["Al", "6c", 0.1552, 0.3311, 0.3181], ["O", "2b", "1/3", "2/3", 1.0013], ["O", "6c", -0.0031, 0.8197, 0.7342], ["O", "6c", -0.0004, 0.3136, 0.8006], ["O", "6c", 0.1112, 0.3212, 0.5114], ["O", "6c", 0.1818, 0.6846, 0.7439], ["O", "6c", 0.1792, 0.5009, 0.2565]], "relaxed_in": "r²SCAN", "starting_structure": "a measured one from the Crystallography Open Database"}, "ground_state": {"method": "r²SCAN", "program": "our DFT code", "energy_above_hull_meV_per_atom": 0, "magnetic_order": "none"}, "notes_on_the_results": {"notes": ["Charges from +1 to −1 were calculated, in a supercell of 112 atoms whose images lie 10.5 Å apart. There, at one mean-value k-point, away from Γ, VASP relaxed seven defect structures with PBEsol, and then, with r²SCAN, the best at each charge that the defect held. A relaxation stops, often at its first step in the second functional, once it is predicted to gain under 4 meV more in the first or 8 meV in the second, and that gain is counted. One that runs out of steps may have up to 50 meV left. The size correction (after Kumagai and Oba) uses a static permittivity of 10.6 to 10.8 by axis. Of two sites it is on the one that is lowest at a charge of −1, by 0.23 eV in PBEsol. Its other charges were started only there, and on another site its levels may differ.", "The band edges are HSE06's, by our DFT code, 5.8 eV apart. Aligned by the mean electrostatic potential, HSE06's valence-band top lies 0.81 eV below r²SCAN's, and its conduction-band bottom 0.26 eV above r²SCAN's, whose gap is 4.74 eV with the supercell's settings. Unless it is said below, a deep level stays put while those edges move, so its depth changes by that edge's shift.", "The defect's levels aren't settled, since at a charge of +1 the whole cell rearranged. Started from the same rearrangement, the perfect supercell gains nothing that matters in PBEsol, so the rearrangement is the defect's own, and reaches too far for this cell.", "The study goes on without counting those runs of the defect, so none of the numbers below is settled. As the Fermi level rises through the gap, the defect's charge goes from 0 to −1. (0/−1) lies 1.42 eV above the valence-band top and 4.39 eV below the conduction-band bottom: its hole traps itself on a single O (one with 2 Al, 2 Ba and 1 K neighbours). That comes from the closed shell's own orbital, counted from the band edge, which avoids the self-interaction that spreads such a carrier. This level moves with that edge, so HSE06's shift is no part of its depth.", "At a charge of −1, it has 8 O at 2.71 to 3.31 Å, where Ba had 8 O at 2.67 to 3.22 Å. At a charge of 0 the defect has the trapped hole. 74% of its orbital is on one O, with 16% in all on two more O nearby. The first O's 2 bonds to Al, of 1.73 Å, lengthen by 0.07 Å, its bond to K, of 2.78 Å, lengthens by 0.14 Å, and its 2 bonds to Ba, of 2.90 to 3.45 Å, lengthen by between 0.03 and 0.15 Å.", "Formation energy, not settled: −0.03 eV with the Fermi level in mid-gap (1.46 eV at the valence-band top and −2.93 eV at the conduction-band bottom), under the conditions of growth that favour the defect most, with chemical potentials, counted from the elements at 0 K, of −2.36 eV for K and −5.51 eV for Ba, in equilibrium with O₂ gas at 1000 K and 1 bar, solid Ba₂Al₆O₁₁ (structure by analogy) and solid KAlO₂ from the Materials Project. Where the energy is below zero, the defect would form until it had moved the Fermi level.", "At a charge of 0 the defect can capture an electron from the conduction-band bottom, which frees 4.39 eV. Its luminescence isn't settled, since its levels aren't, so these numbers are only for information. The atoms then move, by 3.4 amu^½ Å in mass-weighted distance, and give 1.26 eV to phonons, so the emission peaks at 3.13 eV. Of that relaxation, 0.32 eV is the correction for the cell's size, mostly for the ions' polarisation beyond it. The motion and its forces are only those within the cell. By the forces that set off that motion, the phonons' mean energy is 69 meV, and so the Huang–Rhys factor is 18. That makes the band 0.70 eV wide at half its height in the cold, and 0.74 eV at 300 K. The two states' parabolas cross 2.0 eV up, which is the classical barrier to capture without light. Any error in HSE06's gap passes into these energies.", "At a charge of +1 at least one starting structure didn't settle, or rearranged the whole cell, and is left out.", "These further numbers aren't settled. A state at a charge of +1 isn't counted, since the whole cell rearranged. If it is counted, then by r²SCAN's own states, at +1, 0 and −1, without the trapped one, (+1/0) lies 0.22 eV above the valence-band top. A carrier in a wide orbital is counted from its band edge there, and moves with it from r²SCAN to HSE06. The energy of so spread a hole depends on the cell. At its one k-point, the perfect crystal's highest filled level lies 0.06 eV below the valence-band top."]}, "run_times": {"this_property": ["Our DFT code, r²SCAN single point (56 atoms, 3×3×3 k-mesh): 14 s on 16 vCPUs (AMD EPYC).", "Our DFT code, HSE06 single point with band energies (56 atoms, 12 k-points, bands at 1 k-point): 3.6 min on 32 vCPUs (AMD EPYC).", "Our DFT code, r²SCAN single point with band energies (56 atoms, 36 k-points, bands at 4 k-points): 24 s on 16 vCPUs (AMD EPYC).", "Our DFT code, r²SCAN DFPT Γ-point phonons, permittivity and Born charges with their ground state (56 atoms, 3×3×3 k-mesh, further k-points of its own for the field's response): 6.1 min on 16 vCPUs (AMD EPYC).", "pydefect, finite-size charge corrections, 18 runs: 2 to 6 s each on 4 vCPUs, summing to 69 s.", "Its runs, timed or not, include those on the perfect crystal, and any on an element, but not those behind its hull of competing phases."]}}